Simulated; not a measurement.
{"formula": "Sc6In5Al", "space_group": "Cmmm", "property": "magnetic moments under pressure", "method": {"name": "r²SCAN, from cells of slightly less and more volume with the shape and atoms relaxed, at 0 K", "program": "dft", "known_error": "In our tests of r²SCAN on three strongly magnetic metals, the net moment's fall with pressure was within 12% of the measured one in two of them, but three times too small in YFe₂, and in 29 crystals whose d ln m/d ln V was 1 or more, another meta-GGA found no magnetic order in half, and typically differed by a factor of two in the rest."}, "notes": ["The remaining notes are on the crystal's structure and ground state.", "r²SCAN can give a metal moments that are too large, or that the real one lacks, and can choose the wrong order."], "values": {"log_moment_slope_with_log_volume": 0.56, "hydrostatic_bulk_modulus_GPa": 73.5}, "structure": {"cell": {"a": 4.475, "b": 13.449, "c": 8.684}, "sites": [["Sc", "4k", 0, 0, 0.2538], ["Sc", "8n", 0, 0.3344, 0.254], ["In", "2b", 0.5, 0, 0], ["In", "4i", 0, 0.167, 0], ["In", "4j", 0, 0.1624, 0.5], ["Al", "2c", 0.5, 0, 0.5]], "relaxed_in": "r²SCAN", "starting_structure": "a calculated one from the Alexandria database"}, "ground_state": {"method": "r²SCAN", "program": "dft", "energy_above_hull_meV_per_atom": 7, "magnetic_order": "antiferromagnetic"}, "notes_on_the_results": {"notes": ["With 2% less and more volume (steps of 0.02 in ln V), and the shape and atoms relaxed, in the same magnetic order, the pressure changes by +1.53 and −1.41 GPa, which is a bulk modulus of 73.5 GPa. Each 1% of volume changes a by 0.35%, b by 0.35% and c by 0.29%.", "The integral of the spin density's size, which is 0.28 μB per atom, changes by −1.09% when squeezed and by +1.14% when stretched, so d ln m/d ln V is 0.56."]}, "run_times": {"this_property": ["r²SCAN relaxation in a fixed cell, 8 runs (12 atoms, 400 k-points, spin-polarised): from 33 s to 97 s (both of those: 2 steps) on 16 vCPUs, summing to 6.8 min."]}}